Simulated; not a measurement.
{"formula": "MgZr4Rh5", "space_group": "P4/mmm", "property": "electric field gradients and quadrupole couplings", "method": {"name": "r²SCAN", "program": "dft", "known_error": "In our tests on 74 crystals, 83 quadrupole couplings of various elements lay typically 10% from the measured ones, and within 25% four times in five, though small ones can be far off."}, "notes": ["The gradients are for atoms at rest. Vzz is the tensor's principal value of largest size. A coupling is the size of eQVzz/h, for the isotope's tabulated quadrupole moment Q (Stone, IAEA, INDC(NDS)-0833, 2021). A site's number counts its element's sites in the structure's order."], "caution": "Some of these results are doubtful; see the notes after them.", "values": {"sites": {"Mg": {"Vzz_1e21_V_per_m2": -0.1, "asymmetry": 0.0, "Vzz_axis": "along c (towards a neighbouring Zr)", "isotope": "25Mg", "quadrupole_coupling_size_MHz": 0.463, "highest_NQR_line_MHz": 0.139}, "Zr1": {"Vzz_1e21_V_per_m2": 2.0, "asymmetry": 0.0, "isotope": "91Zr", "quadrupole_coupling_size_MHz": 8.49, "highest_NQR_line_MHz": 2.55}, "Zr2": {"Vzz_1e21_V_per_m2": 1.75, "asymmetry": 0.0, "isotope": "91Zr", "quadrupole_coupling_size_MHz": 7.47, "highest_NQR_line_MHz": 2.24}, "Rh1": {"Vzz_1e21_V_per_m2": 0.0}, "Rh2": {"Vzz_1e21_V_per_m2": -3.97, "asymmetry": 0.0}, "Rh3": {"Vzz_1e21_V_per_m2": -1.88, "asymmetry": 0.0}}}, "structure": {"cell": {"a": 3.297, "c": 15.821}, "sites": [["Mg", "1a", 0, 0, 0], ["Zr", "2g", 0, 0, 0.1924], ["Zr", "2g", 0, 0, 0.3987], ["Rh", "1d", 0.5, 0.5, 0.5], ["Rh", "2h", 0.5, 0.5, 0.1001], ["Rh", "2h", 0.5, 0.5, 0.2961]], "relaxed_in": "r²SCAN", "starting_structure": "a calculated one from the Alexandria database"}, "ground_state": {"method": "r²SCAN", "program": "dft", "energy_above_hull_meV_per_atom": 61, "magnetic_order": "none"}, "notes_on_the_results": {"notes": ["At Mg, a coarser mesh of k-points changes the gradient by 11%.", "At Rh1, Vzz is under 0.005 in size, and is counted as zero.", "At Zr1, Zr2, Rh2 and Rh3, a coarser mesh of k-points may change the gradient by up to a quarter, or by 0.04 × 10²¹ V/m² where it is small."]}, "run_times": {"this_property": ["r²SCAN single point with electric field gradients, 2 runs (10 atoms): 11 s (2,352 k-points) and 11 s (1,176 k-points) on 16 vCPUs (AMD EPYC)."]}}